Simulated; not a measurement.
{"formula": "Cr5Ge3", "space_group": "I4/mcm", "property": "surface energy and work function", "of": {"face": "(1 1 0)", "termination": "half a plane of Ge, with Cr2Ge at 1.10 Å beneath it as cut"}, "method": {"name": "r²SCAN on a slab", "program": "dft", "known_error": "In our r²SCAN tests on four faces of Fe and Ni, work functions were 0.25 to 1.0 eV too low, and Fe's mean surface energy matched measurement; other magnets' are untested."}, "notes": ["The slab was started in the crystal's magnetic order, and no other was tried at the face.", "The surface stress is rough: in our test on one face of a metal, it went from 0.8 to 1.9 N/m with the mesh and the thickness.", "The moments are sizes, for each element's outermost atoms, however deep those lie. Each is within a sphere whose radius is about 0.4 of its atom's shortest bond, so a change in that bond at the face changes the value by that alone.", "The cut leaves half of one plane on each side, and a face that ends in a whole plane can have very different values.", "The cut breaks 35.1 Cr–Ge (2.58 to 2.72 Å) bonds per nm², for the two new faces together.", "The slab is bare and stoichiometric. A learned potential (PET-OMat) chose its cut and starting positions, from which r²SCAN relaxed it. A reconstruction may have been missed, and no other thickness was tried.", "The remaining notes are on the crystal's structure and ground state.", "r²SCAN can give a metal moments that are too large, or that the real one lacks, and can choose the wrong order.", "r²SCAN's large moments on Cr made several metals' volumes over 5% too large in our tests."], "caution": "The crystal's structure or ground state is in some doubt; see the notes after the results.", "values": {"surface_energy_J_per_m2": 1.2, "work_function_eV": 4.66, "tensile_surface_stress_averaged_over_directions_N_per_m": 2.0, "outer_atoms_move_out_from_slab_middle_A": {"Ge": 0.09}, "moment_within_spheres_of_topmost_atoms_μB": {"Cr": 3.35}, "their_moment_within_spheres_in_the_crystal_μB": {"Cr": 3.04}}, "structure": {"cell": {"a": 9.737, "c": 4.964}, "sites": [["Cr", "4b", 0, 0.5, 0.25], ["Cr", "16k", 0.0761, 0.2319, 0], ["Ge", "4a", 0, 0, 0.25], ["Ge", "8h", 0.1668, 0.6668, 0]], "relaxed_in": "r²SCAN", "starting_structure": "a calculated one from the Materials Project", "slab": {"atoms": 64, "thickness_A": 13.8, "surface_cell": {"a": 4.96, "b": 13.77, "gamma": 90.0}}}, "ground_state": {"method": "r²SCAN", "program": "dft", "energy_above_hull_meV_per_atom": 0, "magnetic_order": "antiferromagnetic"}, "notes_on_the_results": {"notes": ["Another cut of this face gives 1.23 J/m², as the mean of its two sides.", "Another cut of this face gives 1.12 J/m², as the mean of its two sides.", "The remaining notes are on the crystal's structure and ground state.", "In its magnetic order, a distortion shifts atoms by up to 0.08 Å, which is averaged out in the structure that is given."]}, "run_times": {"this_property": ["The learned potential PET-OMat, first guess at the structure, which DFT may not use (16 atoms): 7 s on 4 vCPUs (Intel Xeon).", "The learned potential PET-OMat, screening and relaxations of candidate slabs, 3 runs (at most 96 atoms): from 84 s (1 face) to 5.2 min (12 faces) on 16 vCPUs (AMD EPYC), summing to 8.9 min.", "r²SCAN relaxation in a fixed cell, 5 runs (spin-polarised, cell with vacuum): from 2.8 min (32 atoms, 40 k-points, 6 steps) to 8.0 min (64 atoms, 20 k-points, 6 steps) on 16 vCPUs (AMD EPYC), summing to 27 min.", "r²SCAN relaxation in a fixed cell (96 atoms, 15 k-points, spin-polarised, cell with vacuum, 6 steps): 8.3 min on 32 vCPUs (AMD EPYC).", "r²SCAN single point, 10 runs (spin-polarised): from 2.2 min (32 atoms, 88 k-points, cell with vacuum) to 7.9 min (32 atoms, 480 k-points) on 16 vCPUs (AMD EPYC), summing to 49 min.", "r²SCAN single point, 2 runs (spin-polarised, cell with vacuum): 3.5 min (64 atoms, 48 k-points) and 15 min (96 atoms, 32 k-points) on 32 vCPUs.", "Together these used 37 vCPU-hours.", "These runs were for 6 cuts of its faces together."]}}